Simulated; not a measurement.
{"formula": "Ni3Al", "space_group": "Pm-3m", "property": "the elastic constants, and the bulk, shear and Young's moduli", "method": {"name": "small strains, starting from the crystal as relaxed in r²SCAN+D3", "program": "our DFT code", "run_in": "r²SCAN+D3", "as_run": ["Our DFT code strained the relaxed crystal, in r²SCAN+D3."], "in_general": "The cell is strained slightly along each independent direction, its atoms are relaxed, and the elastic constants are read from the stresses, in the ground state's own method and magnetic order. The moduli are Hill's means for a dense polycrystal at 0 K. They say how a perfect crystal gives at first, and nothing of when it yields or breaks. Our DFT code, VASP or ABINIT gives the forces and stresses, and our own scripts fit the constants to them. Outside our DFT code they also relax the atoms, and they correct VASP's stress for its cutoff."}, "notes": ["Our DFT code strained the relaxed crystal, in r²SCAN+D3."], "values": {"bulk_modulus_in_GPa": 211, "shear_modulus_in_GPa": 107, "Young's_modulus_in_GPa": 274}, "structure": {"cell": {"a": 3.507}, "sites": [["Ni", "3c", 0, 0.5, 0.5], ["Al", "1a", 0, 0, 0]], "relaxed_in": "r²SCAN+D3", "starting_structure": "a calculated one from the Materials Project"}, "notes_on_the_results": {"notes": ["Elastic constants in GPa (atoms relaxed under strains of about 2%): C₁₁ = 287, C₁₂ = 173, C₄₄ = 162.", "A polycrystal, by Hill's mean: bulk modulus 211 GPa, shear modulus 107 GPa, Young's modulus 274 GPa, Poisson's ratio 0.28."]}, "run_times": {"this_calculation": ["Our DFT code, r²SCAN+D3 relaxation in a fixed cell for the elastic constants, 3 runs (4 atoms, 21×21×21 k-mesh, spin-polarised, 1 step): 19 to 89 s each on 16 vCPUs, summing to 2.9 min."]}}